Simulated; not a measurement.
{"formula": "NaSb3F10", "space_group": "P6_3", "property": "infrared spectrum", "method": {"name": "r²SCAN, from the harmonic vibrations at Γ and the Born charges", "program": "dft", "known_error": "In our tests of r²SCAN on 200 measured infrared and Raman lines of 41 crystals, half of the frequencies were within 1.6% and nine in ten within 7%, soft ones worst, but no intensity was compared with a measurement."}, "notes": ["By symmetry, the optical modes are 14E2, seen in Raman spectra alone; 13A + 13E1, seen in both Raman and infrared spectra; and 14B, seen in neither.", "Only a few kinds of bond are examined in naming a mode's motion, so it may also stretch others.", "The lines are at their harmonic, transverse frequencies. Stability away from Γ wasn't calculated. Intensities are areas, averaged over directions and for a mole of the formula as it's written. A relative one has the largest as 100, and is null where symmetry forbids the line. Brackets give the direction of the field that is absorbed. Only the main shares of the kinetic energy are given.", "The values leave out spin–orbit coupling.", "The remaining notes are on the crystal's structure and ground state.", "The gap of a halide in r²SCAN is typically 25 to 35% too narrow, by our tests."], "values": {"infrared_active_lines": 26, "strongest_line_cm-1": 442, "its_intensity_km_per_mol": 1169, "total_intensity_km_per_mol": 4250, "highest_polar_longitudinal_frequency_cm-1": 600, "lines": [{"frequency_cm-1": 41, "symmetry": "E2", "relative_intensity": null, "raman_active": true, "kinetic_energy": "Sb 70%, F 30%"}, {"frequency_cm-1": 56, "symmetry": "E1 (⊥ c)", "relative_intensity": 0, "raman_active": true, "kinetic_energy": "Sb 53%, F 45%"}, {"frequency_cm-1": 60, "symmetry": "B", "relative_intensity": null, "raman_active": false, "kinetic_energy": "F 83%"}, {"frequency_cm-1": 68, "symmetry": "A (∥ c)", "relative_intensity": 0, "raman_active": true, "kinetic_energy": "Sb 68%, F 27%"}, {"frequency_cm-1": 68, "symmetry": "B", "relative_intensity": null, "raman_active": false, "kinetic_energy": "Sb 66%, F 28%"}, {"frequency_cm-1": 74, "symmetry": "E2", "relative_intensity": null, "raman_active": true, "kinetic_energy": "F 59%, Sb 39%"}, {"frequency_cm-1": 85, "symmetry": "E1 (⊥ c)", "relative_intensity": 20, "raman_active": true, "kinetic_energy": "F 76%, Sb 21%"}, {"frequency_cm-1": 85, "symmetry": "B", "relative_intensity": null, "raman_active": false, "kinetic_energy": "Sb 66%, F 23%"}, {"frequency_cm-1": 88, "symmetry": "A (∥ c)", "relative_intensity": 0, "raman_active": true, "kinetic_energy": "F 72%, Sb 18%"}, {"frequency_cm-1": 93, "symmetry": "E2", "relative_intensity": null, "raman_active": true, "kinetic_energy": "Sb 67%, F 29%"}, {"frequency_cm-1": 100, "symmetry": "E1 (⊥ c)", "relative_intensity": 6, "raman_active": true, "kinetic_energy": "F 68%, Sb 29%"}, {"frequency_cm-1": 101, "symmetry": "E2", "relative_intensity": null, "raman_active": true, "kinetic_energy": "F 66%, Sb 32%"}, {"frequency_cm-1": 111, "symmetry": "E1 (⊥ c)", "relative_intensity": 17, "raman_active": true, "kinetic_energy": "Sb 57%, F 43%"}, {"frequency_cm-1": 112, "symmetry": "B", "relative_intensity": null, "raman_active": false, "kinetic_energy": "F 67%, Sb 27%"}, {"frequency_cm-1": 120, "symmetry": "E2", "relative_intensity": null, "raman_active": true, "kinetic_energy": "F 78%, Sb 22%"}, {"frequency_cm-1": 127, "symmetry": "A (∥ c)", "relative_intensity": 0, "raman_active": true, "kinetic_energy": "Sb 52%, F 46%"}, {"frequency_cm-1": 128, "symmetry": "A (∥ c)", "relative_intensity": 0, "raman_active": true, "kinetic_energy": "F 89%"}, {"frequency_cm-1": 140, "symmetry": "E2", "relative_intensity": null, "raman_active": true, "kinetic_energy": "F 78%, Na 17%"}, {"frequency_cm-1": 140, "symmetry": "B", "relative_intensity": null, "raman_active": false, "kinetic_energy": "F 60%, Sb 32%"}, {"frequency_cm-1": 155, "symmetry": "A (∥ c)", "relative_intensity": 6, "raman_active": true, "kinetic_energy": "F 60%, Na 36%"}, {"frequency_cm-1": 156, "symmetry": "E1 (⊥ c)", "relative_intensity": 25, "raman_active": true, "kinetic_energy": "F 81%, Sb 16%"}, {"frequency_cm-1": 159, "symmetry": "B", "relative_intensity": null, "raman_active": false, "kinetic_energy": "F 50%, Na 35%"}, {"frequency_cm-1": 180, "symmetry": "B", "relative_intensity": null, "raman_active": false, "kinetic_energy": "F 87%"}, {"frequency_cm-1": 189, "symmetry": "E2", "relative_intensity": null, "raman_active": true, "kinetic_energy": "F 71%, Na 25%"}, {"frequency_cm-1": 190, "symmetry": "A (∥ c)", "relative_intensity": 0, "raman_active": true, "kinetic_energy": "F 59%, Sb 21%, Na 20%"}, {"frequency_cm-1": 198, "symmetry": "E2", "relative_intensity": null, "raman_active": true, "kinetic_energy": "F 75%, Na 19%"}, {"frequency_cm-1": 199, "symmetry": "E1 (⊥ c)", "relative_intensity": 12, "raman_active": true, "kinetic_energy": "Na 57%, F 40%"}, {"frequency_cm-1": 202, "symmetry": "B", "relative_intensity": null, "raman_active": false, "kinetic_energy": "F 74%, Na 17%"}, {"frequency_cm-1": 203, "symmetry": "A (∥ c)", "relative_intensity": 0, "raman_active": true, "kinetic_energy": "F 82%"}, {"frequency_cm-1": 206, "symmetry": "E1 (⊥ c)", "relative_intensity": 57, "raman_active": true, "kinetic_energy": "F 83%"}, {"frequency_cm-1": 246, "symmetry": "E1 (⊥ c)", "relative_intensity": 15, "raman_active": true, "kinetic_energy": "F 88%"}, {"frequency_cm-1": 248, "symmetry": "A (∥ c)", "relative_intensity": 12, "raman_active": true, "kinetic_energy": "F 86%"}, {"frequency_cm-1": 250, "symmetry": "E2", "relative_intensity": null, "raman_active": true, "kinetic_energy": "F 80%, Na 16%"}, {"frequency_cm-1": 261, "symmetry": "B", "relative_intensity": null, "raman_active": false, "kinetic_energy": "F 86%"}, {"frequency_cm-1": 265, "symmetry": "E2", "relative_intensity": null, "raman_active": true, "kinetic_energy": "F 74%"}, {"frequency_cm-1": 268, "symmetry": "E1 (⊥ c)", "relative_intensity": 4, "raman_active": true, "kinetic_energy": "F 82%"}, {"frequency_cm-1": 272, "symmetry": "A (∥ c)", "relative_intensity": 0, "raman_active": true, "kinetic_energy": "F 94%"}, {"frequency_cm-1": 279, "symmetry": "B", "relative_intensity": null, "raman_active": false, "kinetic_energy": "F 90%"}, {"frequency_cm-1": 289, "symmetry": "A (∥ c)", "relative_intensity": 1, "raman_active": true, "kinetic_energy": "F 91%"}, {"frequency_cm-1": 293, "symmetry": "E1 (⊥ c)", "relative_intensity": 8, "raman_active": true, "kinetic_energy": "F 93%"}, {"frequency_cm-1": 296, "symmetry": "E2", "relative_intensity": null, "raman_active": true, "kinetic_energy": "F 94%"}, {"frequency_cm-1": 300, "symmetry": "B", "relative_intensity": null, "raman_active": false, "kinetic_energy": "F 93%"}, {"frequency_cm-1": 442, "symmetry": "E1 (⊥ c)", "relative_intensity": 100, "raman_active": true, "kinetic_energy": "F 94%", "motion": "stretches Sb–F"}, {"frequency_cm-1": 442, "symmetry": "E2", "relative_intensity": null, "raman_active": true, "kinetic_energy": "F 94%", "motion": "stretches Sb–F"}, {"frequency_cm-1": 451, "symmetry": "A (∥ c)", "relative_intensity": 1, "raman_active": true, "kinetic_energy": "F 85%", "motion": "stretches Sb–F"}, {"frequency_cm-1": 454, "symmetry": "B", "relative_intensity": null, "raman_active": false, "kinetic_energy": "F 83%, Sb 17%", "motion": "stretches Sb–F"}, {"frequency_cm-1": 493, "symmetry": "A (∥ c)", "relative_intensity": 14, "raman_active": true, "kinetic_energy": "F 89%", "motion": "stretches Sb–F"}, {"frequency_cm-1": 508, "symmetry": "B", "relative_intensity": null, "raman_active": false, "kinetic_energy": "F 90%", "motion": "stretches Sb–F"}, {"frequency_cm-1": 518, "symmetry": "E2", "relative_intensity": null, "raman_active": true, "kinetic_energy": "F 86%", "motion": "stretches Sb–F"}, {"frequency_cm-1": 519, "symmetry": "E1 (⊥ c)", "relative_intensity": 17, "raman_active": true, "kinetic_energy": "F 88%", "motion": "stretches Sb–F"}, {"frequency_cm-1": 549, "symmetry": "A (∥ c)", "relative_intensity": 40, "raman_active": true, "kinetic_energy": "F 88%", "motion": "stretches Sb–F"}, {"frequency_cm-1": 560, "symmetry": "E1 (⊥ c)", "relative_intensity": 3, "raman_active": true, "kinetic_energy": "F 87%", "motion": "stretches Sb–F"}, {"frequency_cm-1": 570, "symmetry": "E2", "relative_intensity": null, "raman_active": true, "kinetic_energy": "F 87%", "motion": "stretches Sb–F"}, {"frequency_cm-1": 583, "symmetry": "B", "relative_intensity": null, "raman_active": false, "kinetic_energy": "F 85%", "motion": "stretches Sb–F"}]}, "structure": {"cell": {"a": 8.226, "c": 7.634}, "sites": [["Na", "2b", "1/3", "2/3", 0], ["Sb", "6c", 0.1193, 0.3398, 0.4137], ["F", "2b", "1/3", "2/3", 0.4231], ["F", "6c", 0.0367, 0.5426, 0.8816], ["F", "6c", 0.1107, 0.8861, 0.8241], ["F", "6c", 0.1922, 0.3951, 0.1691]], "relaxed_in": "r²SCAN", "starting_structure": "a measured one from the Crystallography Open Database"}, "ground_state": {"method": "r²SCAN", "program": "dft", "energy_above_hull_meV_per_atom": 0, "magnetic_order": "none"}, "notes_on_the_results": {"notes": ["The Born charges, as means over directions and each element's atoms, are 1.18 for Na, 3.63 for Sb and −1.21 for F. A line's dipole needn't follow from the mean Born charges, since their principal values run from 2.87 to 4.57 for Sb and from −2.59 to −0.42 for F."]}, "run_times": {"this_property": ["r²SCAN DFPT Γ-point phonons, permittivity and Born charges with their ground state (28 atoms, 3×3×3 k-mesh, further k-points of its own for the field's response): 98 s on 16 vCPUs (AMD EPYC)."]}}